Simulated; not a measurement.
{"formula": "Tl3Sc3ZrTe8", "space_group": "R-3m", "property": "electric field gradients and quadrupole couplings", "method": {"name": "r²SCAN+rVV10", "program": "dft", "known_error": "In our tests on 74 crystals, 83 quadrupole couplings of various elements lay typically 10% from the measured ones, and within 25% four times in five, though small ones can be far off."}, "notes": ["The gradients are for atoms at rest. Vzz is the tensor's principal value of largest size. A coupling is the size of eQVzz/h, for the isotope's tabulated quadrupole moment Q (Stone, IAEA, INDC(NDS)-0833, 2021). A site's number counts its element's sites in the structure's order.", "Spin–orbit coupling is left out, which can move the gradients at and beside Tl and Te. In our tests it moved some heavy elements' by next to nothing, and Bi's in Bi₂Se₃ by over half.", "We haven't compared a gradient at Tl with measurement, so the known error doesn't cover it.", "The remaining notes are on the crystal's structure and ground state.", "With spin–orbit coupling a gap in r²SCAN+rVV10 is usually too narrow, so it needn't be nearer the real one than the gap without."], "caution": "The crystal's structure or ground state is in some doubt; see the notes after the results.", "structure": {"cell": {"a": 8.335, "c": 24.3}, "sites": [["Tl", "9d", 0.5, 0, 0.5], ["Sc", "9e", 0.5, 0, 0], ["Zr", "3a", 0, 0, 0], ["Te", "6c", 0, 0, 0.2651], ["Te", "18h", 0.1662, 0.8338, 0.5976]], "relaxed_in": "r²SCAN+rVV10", "starting_structure": "a calculated one from the Alexandria database"}, "values": {"sites": {"Tl": {"Vzz_1e21_V_per_m2": -5.31, "asymmetry": 0.09}, "Sc": {"Vzz_1e21_V_per_m2": -0.75, "asymmetry": 0.71, "Vzz_axis": "along c", "isotope": "45Sc", "quadrupole_coupling_size_MHz": 3.97, "highest_NQR_line_MHz": 0.805}, "Zr": {"Vzz_1e21_V_per_m2": -1.8, "asymmetry": 0.0, "isotope": "91Zr", "quadrupole_coupling_size_MHz": 7.67, "highest_NQR_line_MHz": 2.3}, "Te1": {"Vzz_1e21_V_per_m2": 4.4, "asymmetry": 0.0}, "Te2": {"Vzz_1e21_V_per_m2": 4.04, "asymmetry": 0.72}}}, "ground_state": {"method": "r²SCAN+rVV10", "program": "dft", "energy_above_hull_meV_per_atom": 12, "magnetic_order": "none"}, "notes_on_the_results": {"notes": ["The remaining notes are on the crystal's structure and ground state.", "In r²SCAN+rVV10, a gap as narrow as this crystal's is often half the real one, or less.", "Spin–orbit coupling takes the ground state's density of states at the Fermi level from 0.00 to 0.03 per eV per atom."]}, "run_times": {"this_property": ["r²SCAN+rVV10 single point with electric field gradients (15 atoms, 108 k-points): 29 s on 4 vCPUs (Intel Xeon)."]}}